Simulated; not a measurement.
{"property": "adsorption energy", "adsorbate": "SiH3(NSi2H6)", "adsorbate_name": "trisilylamine", "adsorbate_formula": "H9NSi3", "surface": "bare Ir(111)", "series": ["Adsorption of the monoaminosilanes on bare Ir(111), changing the amino group", "Adsorption of SiH3(NSi2H6) on the close-packed faces of bare metals, changing the metal"], "definition": "The energy of the slab with one adsorbate, less those of the relaxed clean slab and the free adsorbate, so that a negative one means binding. It has no zero-point, thermal or spin–orbit term.", "method": "Plane-wave PAW DFT, with a dipole correction and Gaussian smearing of 0.2 eV, extrapolated to none. r²SCAN+rVV10 relaxed the slabs at a cutoff of 570 eV with a shifted 2×2 mesh, and their energies are single points with a shifted 3×3 mesh. rev-vdW-DF2 and vdW-DF2 each relaxed the lowest structure and its references again, with no search of its own (so a looser form may be lower in it) and with the slab scaled to its own lattice, at 510 eV (570 for vdW-DF2). The free adsorbate is in a box, at Γ with 0.01 eV of smearing, relaxed from a conformer that the learned potential OrbMol chose. The DFT code's cutoffs are the middle of a smooth edge, and its single points have its search for lower electronic states. The slab's runs have no spin.", "slab": "The slab was cut from the bulk crystal, with 4 atomic layers. The lowest 2 are held at the bulk's places. Its cell has 64 Ir, and one adsorbate on one side, which is 0.98 per nm².", "search": "The learned potential PET-MAD with D3 and another learned potential proposed poses from 240 starts and 48 further moves. DFT took a few steps in 6 trials, and went on to relax 4. The search was for the whole molecule, and didn't look for its reactions, whose products may lie much lower. Starts were put in contact, so a barrier may lie between the gas and a structure here.", "known_errors": "Against 21 measured energies of atoms, CH₃, CO and NO on late transition metals, most at a higher coverage than ours, r²SCAN+rVV10 failed our check. It missed them by 0.55 eV on average (23% of their mean), always binding too strongly, and changes between like cases by 0.14 eV (38%). The other methods' errors in the energies were 20% in rev-vdW-DF2, 8% in vdW-DF2 and 8% in RPBE. For CO and NO alone r²SCAN+rVV10's error was 51%, and it put CO on another site on 4 of 5 metals where it is measured on top. None of those adsorbates had Si. Against the RPA on its own structures, on Cu, Ru, Mo and TiN, r²SCAN+rVV10 bound molecules more strongly by 0.42 eV on average (44%, in 38 cases), and atoms and radicals by 0.45 eV (12%, in 17). rev-vdW-DF2 did so by 21% and 13%. In 70 random cases, two searches that were at least as thorough as this one differed by over 0.05 eV in five (by up to 1.2 eV, or about 50%), and in a sixth only one of them found a minimum with the molecule whole. So a lower structure is missed in a few per cent or more. In 25 cases, 1.3 to 2 times the area moved the energy by 0.02 eV on average (1%), and 0.19 at most. On ten metallic faces two more held layers moved CO's and O's energies by 0.06 eV on average (2%), and by 0.13 at most. ", "outcome": "No start stayed whole when DFT relaxed it, even one that began with no bond to the surface, so there is no value for the whole adsorbate. The rest is for the lowest product of those starts or of the same at other sites, which needn't be the lowest that there is.", "energy_of_that_product_eV": {"r²SCAN+rVV10": -7.81, "rev-vdW-DF2": -6.8}, "in_r²SCAN+rVV10": {"geometry": {"about": "A bond here is a distance within 0.4 Å of the sum of two covalent radii, or 0.3 Å with H.", "binding": "It is split into H3NSi3 (bonded to the surface's Ir) and 6 × H (bonded to the surface's Ir). Within the adsorbate 6 Si–H bonds opened.", "bonds_to_the_surface": {"adsorbate Si (which had bonds to 3 H and 1 N) to surface Ir": {"ang": [2.31, 2.31, 2.32, 2.35, 2.35, 2.36, 2.65], "bond_index_ICOBI": [0.66, 0.66, 0.65, 0.53, 0.53, 0.49, 0.14]}, "adsorbate H (which had bonds to 1 Si) to surface Ir": {"ang": [1.59, 1.59, 1.59, 1.6, 1.77, 1.78, 1.89, 1.89, 2.01], "bond_index_ICOBI": [0.62, 0.52, 0.51, 0.5, 0.28, 0.28, 0.21, 0.21, 0.16]}, "adsorbate N (which had bonds to 3 Si) to surface Ir": {"ang": [2.2], "bond_index_ICOBI": [0.36]}}, "height_of_its_lowest_Si_over_the_outermost_Ir_ang": 1.86, "its_most_changed_bonds_free_and_adsorbed_ang": {"Si–N": [[1.733, 1.824], [1.733, 1.815], [1.733, 1.812]]}, "largest_move_in_the_slab_but_for_H_ang": {"Ir": 0.24}, "shortest_distance_to_its_periodic_images_ang": 2.77}, "rVV10's_term_within_the_whole_eV": -0.91, "bader_charges_e": {"net_on_the_adsorbate's_atoms": 2.64, "at_its_closest_bonds_before_and_after": {"adsorbate N (which had bonds to 3 Si)": [-2.41, -2.17], "adsorbate Si (which had bonds to 3 H and 1 N)": [2.91, 2.47], "adsorbate H (which had bonds to 1 Si)": [-0.7, -0.09], "surface Ir": [-0.07, -0.52]}}, "dipole_of_the_free_adsorbate_debye": 0.01, "work_function_clean_and_covered_eV": [5.63, 4.67], "d_band_centre_of_the_clean_site_from_the_fermi_level_eV": {"Ir": -2.32}, "structure": {"about": "In Å, from the slab's nearest atom, with z along the outward normal.", "cell_ang": [[10.844, 0.0, 0.0], [-5.422, 9.391, 0.0], [0.0, 0.0, 28.0]], "adsorbate": ["Si -2.45 -1.54 1.84", "H -2.81 0.53 1.64", "H 0.08 0.05 1.58", "H -1.90 -1.25 3.19", "Si -4.03 -4.16 1.87", "N -4.06 -2.36 2.09", "Si -5.59 -1.41 1.86", "H -4.01 -4.77 3.22", "H -6.04 -5.00 1.63", "H -1.49 -5.51 1.05", "H -5.52 1.49 1.02", "H -7.38 -2.69 1.63", "H -6.10 -1.07 3.21"], "nearest_atoms_of_the_slab": ["Ir 0.00 0.00 0.00", "Ir -6.89 -2.37 0.15", "Ir -5.51 -4.75 0.15", "Ir -2.74 0.04 0.12", "Ir -2.73 -4.72 0.05", "Ir -5.48 0.01 0.03", "Ir -6.84 2.33 -0.03", "Ir -4.08 2.37 -0.07", "Ir -0.01 -4.68 -0.07", "Ir -4.11 -2.36 -0.11", "Ir -1.35 -2.38 -0.02", "Ir -9.55 -2.37 -0.08", "Ir -8.21 -4.72 -0.10", "Ir -6.82 -7.04 -0.09", "Ir 2.64 0.00 -0.09", "Ir 1.31 2.31 -0.10", "Ir -6.81 0.77 -2.25", "Ir -2.74 -6.27 -2.25", "Ir -4.09 0.75 -2.24", "Ir -5.45 3.11 -2.25", "Ir -1.40 -3.92 -2.26"]}}, "as_the_other_functionals_relaxed_it": {"rev-vdW-DF2": {"lattice_longer_by_percent": 0.6, "bond_from_its_Si_to_Ir_ang": 2.33}, "vdW-DF2": {"lattice_longer_by_percent": 4.0, "bond_from_its_Si_to_Ir_ang": 2.36}}, "orbital_levels_from_the_vacuum_eV": {"about": "An empty level within 1.2 eV of the vacuum is left out.", "r²SCAN+rVV10": {"free_adsorbate": {"highest_filled": -6.68}}}, "runs_below": "They are those on the slab with its adsorbate, and any that ran out of memory. The references' had like inputs, and are left out with their warnings. The first steps were stopped after six on purpose, which the DFT code can call a failure.", "run_times": ["relaxations with a learned potential, and not DFT (77 atoms): 48 s on one shared H100.", "search for poses with the learned potential PET-MAD-S 1.6.0 and D3 (77 atoms): 810 s on 16 vCPUs (AMD EPYC).", "r²SCAN+rVV10 first steps from several poses in the DFT code, 2 runs (77 atoms): 383 to 1,835 s each on 8 vCPUs (AMD EPYC, Intel Xeon).", "r²SCAN+rVV10 relaxation, 2 runs (77 atoms): 265 to 3,798 s each on 8 vCPUs (Intel Xeon).", "r²SCAN+rVV10 single point, 2 runs (77 atoms): 359 to 1,217 s each on 8 vCPUs (AMD EPYC, Intel Xeon).", "rev-vdW-DF2 relaxation (77 atoms): 309 s on 8 vCPUs (Intel Xeon).", "rev-vdW-DF2 single point (77 atoms): 107 s on 8 vCPUs (AMD EPYC).", "vdW-DF2 relaxation (77 atoms): 246 s on 8 vCPUs (AMD EPYC).", "vdW-DF2 single point (77 atoms): 125 s on 8 vCPUs (AMD EPYC)."]}